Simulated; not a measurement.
{"formula": "C18H14BrNO2", "space_group": "P-1", "property": "effective masses", "method": {"name": "r²SCAN+rVV10 without spin–orbit coupling or phonons, as the bare bands' conductivity masses, averaged over each edge's carriers at 300 K", "program": "The DFT code and BoltzTraP2 26.3.1"}, "notes": ["A carrier's mass is the harmonic mean over directions.", "The distance to the next band is the least at one k-point, among the states within 0.1 eV of the edge.", "A density-of-states mass gives the effective density of states at 300 K, and can lie under the conductivity mass where a band isn't parabolic.", "Coordinates of k are in the reciprocal axes of the conventional cell.", "The remaining notes are on the crystal's structure and ground state.", "In a crystal of molecules, the gap in r²SCAN+rVV10 was typically 35 to 45% narrower than by G₀W₀ in our tests."], "values": {"electron_mass_mₑ": 4.4, "electron_masses_by_direction_mₑ": {"at 13° from c": 1.9, "at 19° from b": 10, "at 6° from the normal to the bc plane": 22}, "electron_density_of_states_mass_mₑ": 6.9, "effective_density_of_conduction_states_at_300_K_per_cm3": 4.5e+20, "conduction_bottom_at": "near k = (0.21, 0.11, 0.44)", "distance_to_the_next_conduction_band_eV": 0.12, "hole_mass_mₑ": 10, "hole_masses_by_direction_mₑ": {"at 10° from [111]": 6.7, "at 29° from [10−1]": 7.6, "at 18° from the normal to the ac plane": "over 50"}, "hole_density_of_states_mass_mₑ": 8.2, "effective_density_of_valence_states_at_300_K_per_cm3": 5.9e+20, "valence_top_at": "zone-boundary point k = (0, 0, 0.5)", "distance_to_the_next_valence_band_eV": 0.03}, "structure": {"cell": {"a": 6.897, "b": 8.971, "c": 12.347, "alpha": 82.8, "beta": 76.68, "gamma": 76.01}, "sites": [["C", "2i", 0.0154, 0.41, 0.3502], ["C", "2i", 0.0219, 0.3344, 0.1672], ["C", "2i", 0.0873, 0.3048, 0.2691], ["C", "2i", 0.0914, 0.2292, 0.079], ["C", "2i", 0.1171, 0.5263, 0.8493], ["C", "2i", 0.1226, 0.4521, 0.668], ["C", "2i", 0.1882, 0.4203, 0.7686], ["C", "2i", 0.2018, 0.0838, 0.0867], ["C", "2i", 0.2285, 0.0089, 0.6534], ["C", "2i", 0.2271, 0.9911, 0.5437], ["C", "2i", 0.2665, 0.9852, -0.0035], ["C", "2i", 0.3199, 0.9071, 0.8334], ["C", "2i", 0.332, 0.6114, 0.1198], ["C", "2i", 0.3275, 0.8879, 0.718], ["C", "2i", 0.3247, 0.8509, 0.4992], ["C", "2i", 0.3628, 0.8327, 0.0009], ["C", "2i", 0.4275, 0.7489, 0.6705], ["C", "2i", 0.4261, 0.7298, 0.5612], ["H", "2i", 0.0682, 0.385, 0.4282], ["H", "2i", 0.047, 0.2723, -0.0001], ["H", "2i", 0.1689, 0.5009, 0.9276], ["H", "2i", 0.177, 0.3693, 0.6048], ["H", "2i", 0.15, 0.1159, 0.6909], ["H", "2i", 0.1485, 0.084, 0.4939], ["H", "2i", 0.1716, 0.6559, 0.1567], ["H", "2i", 0.1962, 0.1989, 0.2844], ["H", "2i", 0.2453, 0.0327, 0.1645], ["H", "2i", 0.2907, 0.312, 0.7856], ["H", "2i", 0.3454, 0.5414, 0.0513], ["H", "2i", 0.4115, 0.5437, 0.1822], ["H", "2i", 0.5011, 0.6213, 0.5252], ["H", "2i", 0.5048, 0.655, 0.7197], ["O", "2i", 0.3981, 0.7803, 0.8975], ["O", "2i", 0.4325, 0.7384, 0.0814], ["N", "2i", 0.2429, 0.0297, 0.8879], ["Br", "2i", 0.318, 0.8214, 0.3508]], "relaxed_in": "r²SCAN+rVV10", "starting_structure": "a measured one from the Crystallography Open Database"}, "ground_state": {"method": "r²SCAN+rVV10", "program": "dft", "energy_above_hull_meV_per_atom": 271, "magnetic_order": "none"}, "notes_on_the_results": {"notes": ["The conduction band comes within 0.02 eV of its bottom at the zone-boundary point k = (0, 0, 0.5) too.", "The remaining notes are on the crystal's structure and ground state.", "Its volume ends 5% smaller than in the measured structure from which it began. The calculation leaves out thermal and zero-point expansion."], "on_the_method": {"known_error": "We have no test on crystals of molecules or on bands as narrow as its electrons' and holes', whose masses depend strongly on the functional, and whose real carriers often hop as small polarons."}}, "run_times": {"this_property": ["r²SCAN+rVV10 single point with band energies, 6 runs (72 atoms, 18 k-points): from 12 s (bands at 2 k-points) to 2.6 min (bands at 320 k-points) on 16 vCPUs (Intel Xeon), summing to 8.3 min.", "BoltzTraP2, band interpolation and Boltzmann transport (72 atoms, 6 bands, 558 irreducible k-points): 6 s on 4 vCPUs (AMD EPYC).", "Together these used 2.2 vCPU-hours."]}}